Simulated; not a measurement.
{"formula": "CdGeP2", "space_group": "I-42d", "property": "point defect", "of": {"defect": "P vacancy"}, "method": {"name": "DD-RSH-CAM supercell at one k-point, with the atoms held where r²SCAN left them after a search in PBEsol, and corrected for its size", "program": "VASP 6.6.1, with our DFT code for the band gap and the permittivities, and pydefect 0.10.1 for the correction", "known_error": "Seven anion vacancies' levels were 0.2 eV from measured ones on average."}, "notes": ["Charges from +3 to −3 were calculated, in a supercell of 48 atoms whose images lie 10.6 Å apart. There, at one mean-value k-point, away from Γ, VASP relaxed 20 defect structures with PBEsol, and then, with r²SCAN, the best at each charge that the defect held. A relaxation stops, often at its first step in the second functional, once it is predicted to gain under 4 meV more in the first or 8 meV in the second, and that gain is counted. One that runs out of steps may have up to 50 meV left. The size correction (after Kumagai and Oba) uses a static permittivity of 13.2 to 13.3 by axis.", "The remaining notes are on the crystal's structure and ground state.", "The gap in r²SCAN is typically 20 to 30% too narrow, by our tests."], "caution": "Some of these results are doubtful; see the notes after them.", "structure": {"cell": {"a": 5.76, "c": 10.828}, "sites": [["Cd", "4a", 0, 0, 0], ["Ge", "4b", 0, 0, 0.5], ["P", "8d", 0.2834, 0.25, 0.125]], "relaxed_in": "r²SCAN", "starting_structure": "a measured one from the Crystallography Open Database"}, "values": {"host_band_gap_eV": 1.71, "stable_charges": [1, 0, -1], "transition_levels": [{"charges": "+1/0", "above_valence_band_eV": 0.54, "below_conduction_band_eV": 1.17}, {"charges": "0/-1", "above_valence_band_eV": 0.73, "below_conduction_band_eV": 0.98}]}, "ground_state": {"method": "r²SCAN", "program": "our DFT code", "energy_above_hull_meV_per_atom": 0, "magnetic_order": "none"}, "notes_on_the_results": {"notes": ["VASP then ran DD-RSH-CAM on seven of the defect's structures and on the perfect cell, with the atoms held. Those are the states that were stable in r²SCAN or might become so, and the hybrid hasn't tested any other charge. The valence-band top is the perfect cell's highest level, moved by r²SCAN's step from its k-point to the true top, and the gap of 1.7 eV is DD-RSH-CAM's by our DFT code. DD-RSH-CAM's share of exact exchange falls from 100% at short range to 9% at long range, which is the inverse of the crystal's electronic permittivity, and is half way between at 0.4 Å.", "As the Fermi level rises through the gap, the defect's charge goes from +1 to 0, then −1. (+1/0) lies 0.54 eV above the valence-band top and 1.17 eV below the conduction-band bottom. (0/−1) lies 0.73 eV above the valence-band top and 0.98 eV below the conduction-band bottom.", "Counting from the valence-band top, the study from r²SCAN's energies, in HSE06's gap of 1.7 eV, has (+1/0) at 0.49 eV; (0/−1) at 0.71 eV. That puts (+1/0) 1.18 eV and (0/−1) 0.96 eV below HSE06's conduction-band bottom.", "At a charge of +1, its 2 nearest Ge (at first 2.34 Å away) move about 0.15 Å inwards, and its 2 nearest Cd (at first 2.56 Å away) move about 0.3 Å outwards. At a charge of 0, with one unpaired electron and 63% of the atoms' spin on two Ge and two P, its 2 nearest Ge (at first 2.34 Å away) move about 0.25 Å inwards, and its 2 nearest Cd (at first 2.56 Å away) move about 0.25 Å outwards. At a charge of −1, its 2 nearest Ge (at first 2.34 Å away) move about 0.2 Å inwards, and its 2 nearest Cd (at first 2.56 Å away) move by up to 0.3 Å outwards and 0.8 Å inwards.", "The charge 0 is stable by only 0.09 eV, which is within this method's error, so it may not be stable at all."]}, "run_times": {"this_property": ["Our DFT code, r²SCAN DFPT permittivity and Born charges with their ground state, 2 runs (8 atoms): 2.7 min (147 k-points, 256-point k-mesh for the field's response in a reduced basis) and 15 min (600 k-points, 1,152-point non-uniform k-mesh for the field's response in a reduced basis) on 16 vCPUs (Intel Xeon).", "Our DFT code, RPA@r²SCAN dielectric matrix at one q-point with its ground state (8 atoms, 4 k-points, 749 empty bands, 150 eV screening cutoff): 12 s on 16 vCPUs (Intel Xeon).", "Our DFT code, DD-RSH-CAM single point (8 atoms, 75 k-points): 20 s on 16 vCPUs (AMD EPYC).", "Our DFT code, DD-RSH-CAM's screened stand-in single point with band energies (8 atoms, 75 k-points, bands at 3 k-points): 85 s on 16 vCPUs (AMD EPYC).", "Our DFT code, r²SCAN single point (8 atoms, 75 k-points): 7 s on 4 vCPUs (Intel Xeon).", "Our DFT code, HSE06 single point with band energies (8 atoms, 75 k-points, bands at 3 k-points): 31 s on 16 vCPUs (AMD EPYC).", "Our DFT code, r²SCAN single point with band energies (8 atoms, 5×5×5 k-mesh, bands at 4 k-points): 11 s on 4 vCPUs (Intel Xeon).", "Our DFT code, r²SCAN DFPT Γ-point phonons, permittivity and Born charges with their ground state (8 atoms, 147 k-points, 256-point k-mesh for the field's response in a reduced basis): 2.2 min on 16 vCPUs (AMD EPYC).", "pydefect, finite-size charge corrections, 29 runs: 2 to 3 s each on 4 vCPUs (Intel Xeon), summing to 59 s.", "Its runs, timed or not, include those on the perfect crystal, and the semilocal search for the defect's structures."]}}